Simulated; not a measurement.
{"formula": "Zr4IrGa", "space_group": "P4/mcc", "property": "relaxed structure and formation energy", "method": {"name": "r²SCAN", "program": "dft", "known_error": "On alloys and other crystals with few anions or none in our tests, it missed measured formation enthalpies by 0.05 eV per atom and volumes by 1.5% on average. Its competing phases and elements may have used any of our builds. Put on one zero, their energies agreed within 0.13 meV per atom in nine of ten, but about one magnetic run in fifty ended in another state."}, "notes": ["A learned potential took the relaxation's first steps, and DFT finished it. No distortion of lower symmetry was looked for, except any that an order of spins or orbitals brings, so the crystal may be unstable against one.", "The values with spin–orbit coupling rest on a further run, with no atom moved and the spins started along c. All the others leave it out.", "The hull is built from a list of measured and predicted phases of these elements, in the same method. Most of those were relaxed by a learned potential and then loosely by DFT, which in a few left the potential's cell as it was.", "In our tests the cohesive energies of 22 transition metals missed by 0.4 eV per atom on average, and a compound carries its elements' errors in proportion.", "The states at the Fermi level are averaged over about 0.1 eV.", "The formation energy is relative to ω-Zr (lower in r²SCAN than its usual form), fcc Ir and α-Ga.", "Our list of phases has no other structure of this formula, so none was compared."], "caution": "Some of these results are doubtful; see the notes after them.", "structure": {"cell": {"a": 6.621, "c": 5.612}, "sites": [["Zr", "8m", 0.1573, 0.3306, 0], ["Ir", "2a", 0, 0, 0.25], ["Ga", "2c", 0.5, 0.5, 0.25]], "relaxed_in": "r²SCAN", "before_relaxation": {"source": "a calculated one from the Alexandria database", "space_group": "P4/mcc", "cell": {"a": 6.652, "c": 5.592}, "sites": [["Zr", "8m", 0.1565, 0.3327, 0], ["Ir", "2a", 0, 0, 0.25], ["Ga", "2c", 0.5, 0.5, 0.25]]}}, "values": {"formation_energy_eV_per_atom": -0.606, "energy_above_hull_meV_per_atom": 42, "cohesive_energy_eV_per_atom": 6.06, "band_gap_eV": 0.0, "states_at_fermi_level_per_eV_per_atom": 1.09, "unenhanced_sommerfeld_coefficient_mJ_per_K2_per_mol_of_atoms": 2.57, "density_g_per_cm3": 8.46, "volume_Å3_per_atom": 20.5, "magnetic_order": "antiferromagnetic", "kind_of_order_is_decided_in_this_method": false, "net_moment_μB_per_formula_unit": 0.0, "formation_energy_with_spin_orbit_eV_per_atom": -0.612, "band_gap_with_spin_orbit_eV": 0.0, "states_at_fermi_level_with_spin_orbit_per_eV_per_atom": 1.16, "dimensions_of_bonding": 3, "is_polar": false, "nearest_neighbours_Å": {"Zr–Ir": 2.8, "Ga–Ga": 2.81}, "neighbours": {"Zr": "2 Ir at 2.80 Å, 2 Ga at 2.89 Å and 11 Zr at 3.06 to 3.59 Å", "Ir": "8 Zr at 2.80 Å and 2 Ir at 2.81 Å", "Ga": "2 Ga at 2.81 Å and 8 Zr at 2.89 Å"}, "lowest_mixture_of_other_formulas": [{"formula": "Zr2Ga", "space_group": "I4/mcm", "share_of_atoms": 0.5, "formation_energy_eV_per_atom": -0.53, "structure_is_from": "the Materials Project"}, {"formula": "Zr2Ir", "space_group": "Pnma", "share_of_atoms": 0.5, "formation_energy_eV_per_atom": -0.765, "structure_is_from": "Alexandria"}], "energy_above_that_mixture_meV_per_atom": 42}, "notes_on_the_results": {"notes": ["The relaxed crystal is itself among the listed phases, one from Alexandria.", "The magnetic order is undecided, since the lowest states are too close to rank with confidence. DFT often gives a metal weak moments that the real one lacks, so this one's may not be real."]}, "run_times": {"relaxation_and_ground_state": ["The learned potential PET-MAD, first guess at the structure, which DFT may not use (12 atoms): 13 s on 4 vCPUs (AMD EPYC).", "r²SCAN single point, 11 runs: from 6 s (12 atoms, 128 k-points, light settings) to 90 s (12 atoms, 128 k-points, spin-polarised, light settings) on 4 vCPUs, summing to 6.8 min.", "r²SCAN single point (24 atoms, 64 k-points, spin-polarised, light settings): 38 s on 16 vCPUs (Intel Xeon).", "r²SCAN relaxation, 2 runs (12 atoms, spin-polarised, 5 steps): 44 s (160 k-points) and 2.1 min (360 k-points) on 4 vCPUs.", "r²SCAN single point with band energies (12 atoms, 360 k-points, bands at 166 k-points, spin-polarised): 5.0 min on 4 vCPUs (Intel Xeon Platinum 8488C).", "r²SCAN single point with density of states (12 atoms, 5×5×5 k-mesh, 10×10×10 k-mesh for the density of states, spin-polarised): 37 s on 4 vCPUs (Intel Xeon 6975P-C).", "r²SCAN+SOC single point with density of states (12 atoms, 5×5×5 k-mesh, 10×10×10 k-mesh for the density of states): 26 s on one H100 GPU.", "r²SCAN+SOC single point with density of states (12 atoms, 5×5×5 k-mesh, 10×10×10 k-mesh for the density of states): 7.0 min on 16 vCPUs (AMD EPYC).", "r²SCAN+SOC single point with density of states (12 atoms, 5×5×5 k-mesh, 10×10×10 k-mesh for the density of states): 8.8 min on 32 vCPUs (AMD EPYC).", "Together these used 7.8 vCPU-hours and 26 s of an H100."]}}